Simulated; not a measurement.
{"material": "amorphous SiO₂/largely crystalline HfO₂ with an oxide layer of 50% Mo and 50% Tm", "family": "dipole layers between amorphous silica and largely crystalline hafnia", "design": {"dopant": "Mo", "codopant": "Tm", "share": 50}, "added_cations_1e14_per_cm2": {"Mo": 3.63, "Tm": 3.63}, "method": "Learned potentials made this structure. NEP89 quenched the two films, and PET-MAD relaxed them, and then, with every mass set to 25 u, melted the middle of the stack at 5000 K, held it at 3200 K for 4.5 ps, cooled it to 1400 K in 9 ps and then to 100 K, and relaxed it. r²SCAN in our DFT code at 500 eV (PAW, Γ point, dipole correction) then relaxed it for up to 12 steps, towards 0.12 eV/Å. Atoms tagged 0 stayed where the potentials put them, and those tagged 2 moved as one body. The undoped stacks' and crystalline oxides' values were calculated beforehand in our DFT code, with the same PAW files. A threshold shift is the vacuum step of a blank, which is the same stack with a layer of HfO₂, less this stack's. The learned potential is poor for open 4f shells, so it melted Lu in place of Tm, and only the DFT relaxation tells the two apart. There Tm is trivalent, with its 4f electrons held in the core, so their levels are left out of the gap.", "check_against_measurements": "This method missed its check: for six elements, differences between mean shifts were 0.32 V off, where 0.25 was allowed and predicting no change gives 0.44. That supports a large change's direction, and not its size. The other quantities are unchecked. No measured shift was compared for Mo. No measured shift was compared for Tm.", "limits": "There is no silicon channel, gate metal or fixed charge, and the layer was put at the interface by hand. The potentials have no explicit long-range electrostatics. PET-MAD's energies favour large dipoles more than r²SCAN's do, so it probably exaggerates differences between layers. The slab's free faces can set its gap. The melt's height is fixed by an assumed volume for each oxide, which the added thickness mostly repeats.", "note": "This is one small glass. Its step scatters from glass to glass by 0.6 to 1.2 V, depending on the layer, so only the mean of many is a prediction. A state's shares are as our DFT code divides it among the atoms, and another division would give other shares.", "caution": "Some of these results are doubtful; see the notes after them.", "zero_of_the_shifts": "The blank only adds HfO₂ to HfO₂, which should shift nothing, yet its vacuum step lies 0.26 ± 0.05 V from that of the stack with no layer, for an unknown cause. So the zero of these shifts is unsure by about that much, and those from the blank were mostly more negative than the measured ones. This layer's mean shift is negative from the blank and positive from the stack with no layer, so the calculation doesn't show which way it moves a threshold.", "threshold_shift_of_all_cells_V": {"mean": -0.023, "standard_error": 0.073, "cells": 126, "mean_from_the_stack_with_no_layer": 0.239}, "r2SCAN": {"vacuum_step_hafnia_less_silica_eV": -1.57, "slab_gap_eV": 2.15, "highest_filled_state_shares": {"O": 0.95, "Si": 0.0, "Hf": 0.04, "Tm": 0.0, "Mo": 0.0}, "lowest_empty_state_shares": {"O": 0.36, "Si": 0.0, "Hf": 0.04, "Tm": 0.0, "Mo": 0.59}, "threshold_shift_V": -0.132, "largest_force_left_eV_per_angstrom": 0.096, "dopants": {"Mo": {"effective_coordination_number": 4.36, "oxygen_bond_angstrom": 1.813, "share_of_its_oxygens_on_Si": 0.06, "share_of_its_oxygens_on_Hf": 0.61}, "Tm": {"effective_coordination_number": 5.01, "oxygen_bond_angstrom": 2.181, "share_of_its_oxygens_on_Si": 0.55, "share_of_its_oxygens_on_Hf": 0.5}}, "Si_O_Si_bridges": 41, "oxygens_on_one_Si": 14, "O_O_bonds": 0}, "structure_from_the_learned_potentials": {"cell_angstrom": [10.5, 10.5, 30.0], "elements": "O O O O O Si Si Si Si O Si Si O O O O O O O O Si Si O O Si Si O O O O Si O O Si Si O O Si O O Si Si Si Si O Si O O O O O O Si Si O O O Si O O O O O Si O O O O O Si O O Hf O Hf Hf Hf Hf O O O O O O O O O O O Hf O O O O O O O O O O O O O O Hf Hf Hf O O O O O Hf Hf Hf O O O O O Hf Hf Hf Hf Hf Hf O Hf O Hf Hf O O O O O Hf Hf O O Hf O O O O O Tm Tm O O Mo O O O O O O Tm Mo Mo O Tm O O Mo O O O O O", "tags": "01101001111001001110010101100011110000111111101110000111000000000011100122111121112121122122212112121221121221212121121212212222112211112122211211111111111111111111111111", "positions_angstrom": [[1.5, 6.109, 8.65], [2.095, 2.417, 14.775], [2.132, 1.32, 9.89], [9.453, 1.032, 5.323], [8.382, 7.845, 12.14], [4.208, 8.184, 6.328], [9.647, 2.476, 6.118], [9.913, 7.837, 11.615], [3.707, 0.879, 12.238], [4.248, 10.334, 11.101], [8.37, 4.292, 9.403], [3.072, 6.487, 8.516], [7.533, 4.379, 8.019], [0.883, 4.259, 16.518], [8.498, 3.562, 5.704], [2.8, 2.696, 7.642], [3.854, 4.984, 15.075], [1.354, 4.252, 13.017], [7.03, 10.016, 12.499], [9.347, 2.106, 7.681], [7.524, 4.675, 6.433], [1.564, 2.626, 13.239], [7.769, 8.031, 7.762], [5.84, 7.732, 11.43], [6.704, 9.218, 7.791], [10.484, 6.583, 8.908], [0.221, 6.563, 12.267], [3.265, 4.152, 5.558], [8.193, 6.123, 6.048], [9.105, 8.671, 5.522], [0.022, 5.19, 13.123], [8.043, 9.221, 16.39], [9.305, 0.421, 9.783], [6.644, 1.017, 12.083], [9.963, 10.041, 5.834], [0.976, 9.902, 5.315], [5.645, 8.907, 6.606], [2.952, 1.328, 8.506], [6.417, 1.05, 10.481], [4.687, 5.603, 12.513], [4.177, 3.014, 18.859], [4.408, 6.938, 11.52], [8.35, 3.485, 11.629], [6.876, 8.368, 12.542], [9.603, 5.292, 9.21], [2.338, 2.895, 6.085], [7.628, 2.261, 12.414], [3.704, 6.664, 10.069], [10.133, 7.674, 10.027], [3.351, 7.867, 7.681], [0.69, 3.065, 5.953], [9.98, 10.101, 7.456], [4.397, 5.188, 6.196], [5.299, 0.038, 9.878], [5.908, 9.206, 9.219], [3.497, 7.762, 12.621], [5.934, 4.643, 5.993], [2.359, 10.478, 5.93], [3.961, 5.355, 7.764], [3.424, 9.337, 5.508], [2.252, 0.192, 7.562], [2.692, 1.472, 5.335], [4.458, 0.77, 8.77], [8.807, 7.499, 6.655], [10.143, 7.243, 7.518], [4.354, 6.725, 5.581], [0.281, 9.152, 11.979], [9.108, 3.037, 10.234], [7.392, 4.532, 10.737], [9.003, 0.622, 8.238], [7.481, 0.161, 7.808], [0.349, 1.836, 12.614], [3.972, 5.014, 24.256], [5.122, 3.263, 24.681], [1.316, 10.234, 19.095], [9.972, 1.849, 20.465], [4.746, 5.047, 20.803], [6.356, 8.064, 16.478], [10.372, 3.272, 24.685], [9.102, 6.68, 20.927], [4.437, 8.296, 15.857], [2.837, 0.034, 20.333], [2.68, 3.27, 24.632], [10.28, 1.45, 16.066], [5.443, 5.014, 22.867], [0.556, 1.648, 18.795], [5.924, 6.717, 20.987], [5.442, 8.516, 22.865], [10.369, 10.271, 24.68], [9.405, 8.55, 20.794], [7.927, 10.27, 24.631], [7.969, 8.52, 22.673], [5.443, 1.517, 22.862], [7.871, 0.93, 15.144], [2.677, 10.267, 24.628], [1.314, 6.491, 21.096], [10.329, 9.438, 14.689], [2.721, 1.522, 22.673], [7.836, 8.837, 19.678], [2.72, 8.521, 22.668], [6.077, 7.052, 18.17], [5.119, 10.266, 24.678], [5.117, 6.764, 24.68], [0.48, 8.391, 19.508], [7.161, 2.751, 19.44], [1.308, 10.272, 23.155], [1.794, 6.828, 19.155], [7.97, 5.018, 22.676], [10.368, 6.768, 24.681], [5.374, 4.205, 18.858], [7.925, 6.773, 24.631], [2.575, 6.225, 17.216], [6.561, 3.266, 23.155], [1.476, 2.407, 16.715], [1.311, 3.273, 23.157], [5.26, 9.389, 17.939], [3.68, 6.144, 19.562], [7.972, 1.522, 22.674], [0.108, 10.431, 20.865], [7.929, 3.27, 24.632], [4.283, 1.116, 20.94], [3.97, 8.515, 24.254], [9.22, 8.519, 24.259], [10.23, 5.086, 20.656], [6.557, 6.766, 23.156], [9.223, 5.018, 24.26], [2.676, 6.771, 24.624], [3.975, 1.516, 24.256], [0.01, 9.792, 17.404], [4.362, 6.798, 14.387], [6.558, 10.267, 23.155], [0.192, 8.521, 22.869], [5.651, 10.162, 20.972], [0.56, 5.359, 18.932], [6.272, 7.956, 13.98], [8.158, 1.187, 19.858], [9.224, 1.521, 24.26], [5.99, 8.412, 19.749], [0.193, 1.525, 22.869], [2.721, 5.016, 22.671], [1.306, 6.77, 23.152], [5.065, 1.666, 19.09], [6.159, 3.37, 21.092], [0.191, 5.02, 22.867], [2.548, 0.082, 12.933], [5.193, 1.421, 12.828], [1.729, 8.798, 13.584], [0.474, 0.595, 10.948], [6.026, 3.09, 14.818], [2.646, 8.756, 18.119], [1.115, 6.04, 16.037], [0.107, 7.094, 16.88], [5.904, 6.243, 15.76], [3.036, 2.447, 12.354], [5.094, 0.654, 16.035], [2.188, 7.01, 14.775], [8.863, 3.666, 19.918], [4.423, 3.735, 13.556], [6.491, 1.739, 15.852], [3.587, 9.758, 16.923], [10.347, 5.692, 14.629], [4.571, 5.499, 17.29], [0.702, 3.302, 21.145], [2.661, 0.76, 17.557], [9.561, 10.238, 16.017], [3.312, 3.322, 17.56], [7.059, 2.488, 17.363], [2.556, 9.728, 15.507], [3.558, 3.19, 20.364], [9.22, 4.347, 12.665]]}, "structure_after_r2SCAN": {"cell_angstrom": [10.5, 10.5, 30.0], "elements": "O O O O O Si Si Si Si O Si Si O O O O O O O O Si Si O O Si Si O O O O Si O O Si Si O O Si O O Si Si Si Si O Si O O O O O O Si Si O O O Si O O O O O Si O O O O O Si O O Hf O Hf Hf Hf Hf O O O O O O O O O O O Hf O O O O O O O O O O O O O O Hf Hf Hf O O O O O Hf Hf Hf O O O O O Hf Hf Hf Hf Hf Hf O Hf O Hf Hf O O O O O Hf Hf O O Hf O O O O O Tm Tm O O Mo O O O O O O Tm Mo Mo O Tm O O Mo O O O O O", "tags": "01101001111001001110010101100011110000111111101110000111000000000011100122111121112121122122212112121221121221212121121212212222112211112122211211111111111111111111111111", "positions_angstrom": [[1.5, 6.109, 8.65], [2.128, 2.357, 14.776], [2.144, 1.334, 9.893], [9.453, 1.032, 5.323], [8.425, 7.794, 12.124], [4.208, 8.184, 6.328], [9.647, 2.476, 6.118], [9.959, 7.805, 11.618], [3.749, 0.838, 12.25], [4.264, 10.307, 11.097], [8.367, 4.303, 9.407], [3.072, 6.487, 8.516], [7.533, 4.379, 8.019], [0.961, 4.202, 16.504], [8.498, 3.562, 5.704], [2.8, 2.696, 7.642], [3.942, 4.921, 15.029], [1.387, 4.21, 13.012], [7.097, 9.986, 12.445], [9.347, 2.106, 7.681], [7.524, 4.675, 6.433], [1.608, 2.587, 13.243], [7.769, 8.031, 7.762], [5.883, 7.713, 11.407], [6.704, 9.218, 7.791], [10.491, 6.594, 8.909], [0.26, 6.515, 12.246], [3.265, 4.152, 5.558], [8.193, 6.123, 6.048], [9.105, 8.671, 5.522], [0.059, 5.15, 13.116], [8.113, 9.203, 16.412], [9.298, 0.419, 9.786], [6.686, 0.984, 12.054], [9.963, 10.041, 5.834], [0.976, 9.902, 5.315], [5.645, 8.907, 6.606], [2.952, 1.328, 8.506], [6.416, 1.049, 10.463], [4.731, 5.597, 12.48], [4.293, 2.933, 18.835], [4.442, 6.939, 11.498], [8.382, 3.464, 11.615], [6.927, 8.34, 12.512], [9.574, 5.335, 9.236], [2.338, 2.895, 6.085], [7.669, 2.228, 12.388], [3.717, 6.666, 10.06], [10.19, 7.701, 10.026], [3.351, 7.867, 7.681], [0.69, 3.065, 5.953], [9.98, 10.101, 7.456], [4.397, 5.188, 6.196], [5.3, 0.03, 9.868], [5.907, 9.198, 9.214], [3.544, 7.756, 12.607], [5.934, 4.643, 5.993], [2.359, 10.478, 5.93], [3.961, 5.355, 7.764], [3.424, 9.337, 5.508], [2.252, 0.192, 7.562], [2.692, 1.472, 5.335], [4.458, 0.77, 8.77], [8.807, 7.499, 6.655], [10.143, 7.243, 7.518], [4.354, 6.725, 5.581], [0.311, 9.116, 12.02], [9.138, 3.049, 10.212], [7.395, 4.506, 10.75], [9.003, 0.622, 8.238], [7.481, 0.161, 7.808], [0.393, 1.798, 12.619], [4.141, 4.92, 24.22], [5.291, 3.169, 24.645], [1.43, 10.148, 19.07], [10.076, 1.764, 20.435], [4.875, 4.963, 20.782], [6.435, 8.03, 16.425], [10.541, 3.179, 24.649], [9.268, 6.589, 20.941], [4.52, 8.299, 15.796], [2.944, -0.03, 20.318], [2.849, 3.177, 24.596], [10.303, 1.425, 16.091], [5.612, 4.921, 22.831], [0.661, 1.575, 18.768], [6.068, 6.626, 20.958], [5.61, 8.422, 22.828], [10.538, 10.178, 24.644], [9.524, 8.452, 20.764], [8.096, 10.176, 24.594], [8.138, 8.426, 22.637], [5.612, 1.424, 22.826], [7.925, 0.861, 15.094], [2.846, 10.174, 24.591], [1.481, 6.402, 21.07], [10.379, 9.398, 14.699], [2.89, 1.429, 22.636], [7.948, 8.721, 19.652], [2.888, 8.428, 22.632], [6.168, 6.984, 18.112], [5.288, 10.173, 24.641], [5.286, 6.671, 24.644], [0.618, 8.302, 19.494], [7.3, 2.705, 19.379], [1.476, 10.179, 23.118], [1.935, 6.752, 19.128], [8.139, 4.925, 22.639], [10.537, 6.675, 24.645], [5.496, 4.117, 18.828], [8.094, 6.679, 24.594], [2.672, 6.158, 17.182], [6.73, 3.173, 23.119], [1.535, 2.348, 16.723], [1.48, 3.179, 23.12], [5.361, 9.335, 17.895], [3.829, 6.062, 19.526], [8.141, 1.428, 22.638], [0.19, 10.349, 20.824], [8.098, 3.176, 24.596], [4.424, 1.022, 20.905], [4.139, 8.422, 24.217], [9.389, 8.426, 24.222], [10.384, 4.992, 20.626], [6.726, 6.672, 23.12], [9.392, 4.925, 24.223], [2.845, 6.678, 24.587], [4.144, 1.422, 24.22], [0.106, 9.737, 17.403], [4.419, 6.754, 14.358], [6.727, 10.174, 23.119], [0.361, 8.428, 22.832], [5.768, 10.059, 20.939], [0.696, 5.289, 18.902], [6.34, 7.952, 13.96], [8.263, 1.125, 19.802], [9.393, 1.428, 24.223], [6.102, 8.308, 19.704], [0.362, 1.431, 22.832], [2.89, 4.923, 22.634], [1.475, 6.677, 23.116], [5.173, 1.58, 19.058], [6.306, 3.276, 21.062], [0.36, 4.927, 22.83], [2.608, 0.042, 12.971], [5.242, 1.37, 12.829], [1.775, 8.757, 13.617], [0.496, 0.549, 10.947], [6.119, 3.074, 14.78], [2.774, 8.684, 18.126], [1.185, 5.98, 16.02], [0.19, 7.038, 16.872], [5.95, 6.218, 15.708], [3.078, 2.4, 12.357], [5.156, 0.648, 16.011], [2.258, 6.941, 14.76], [8.994, 3.608, 19.881], [4.513, 3.696, 13.493], [6.569, 1.707, 15.801], [3.676, 9.711, 16.908], [10.398, 5.668, 14.622], [4.668, 5.41, 17.256], [0.83, 3.207, 21.114], [2.764, 0.71, 17.55], [9.632, 10.2, 16.037], [3.404, 3.271, 17.555], [7.166, 2.429, 17.315], [2.588, 9.656, 15.531], [3.691, 3.116, 20.346], [9.248, 4.316, 12.665]]}, "notes_on_the_results": {"known_limit": "Where our DFT code holds a lanthanide's 4f shell in the core, it uses pslibrary's PAW files with an added f projector. That projector was set by agreement with VASP, so a repeat in VASP isn't wholly independent. "}, "run_times": ["melt and quench of 2 cells with the learned potential PET-MAD, 64 runs (170 atoms): 2,460 to 6,256 s each on 4 vCPUs (AMD EPYC, Intel Xeon).", "r²SCAN relaxation in our DFT code, 127 runs (170 atoms): 142 to 1,276 s each on 16 vCPUs (AMD EPYC, Intel Xeon).", "HSE06 single point in our DFT code, 4 runs (170 atoms): 620 to 1,234 s each on 16 vCPUs (AMD EPYC, Intel Xeon)."]}